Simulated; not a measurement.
{"formula": "Sr2FeTaO6", "space_group": "P2_1/c", "property": "lattice thermal conductivity", "of": {"temperature_K": 300}, "method": {"name": "the phonons' Boltzmann equation with three-phonon, four-phonon and isotope scattering but none by spins, and wave-like tunnelling between branches, on forces from r²SCAN+U", "program": "The DFT code, phono3py 4.13 and FourPhonon 1.3, with our own scripts for the force constants", "known_error": "In our test of r²SCAN near 300 K on 44 crystals that are bonded in three dimensions, it lay typically 13% above single crystals' measured values and 50% above polycrystals', and one in ten was off by a factor of 2. None of those was a metal or a magnet, or held hydrogen."}, "notes": ["The crystal is taken as perfectly ordered, and any mixing of its elements on one kind of site, as in a solid solution, would usually lower the conductivity, and greatly if their masses differ widely.", "The conductivity is a mean over directions, for the perfect lattice as it is at 0 K, whether or not that survives to this temperature.", "The force constants were fitted to the forces in 36 randomly displaced supercells, with Born charges found by perturbation theory with PBEsol+U, on the crystal as relaxed in that, with a U of 3.5 eV on Fe.", "The forces are those of the antiferromagnetic state that was calculated, at 0 K. Heat that the spins carry is left out, and so is their scattering of phonons. That scattering would lower the lattice's part, above all where the spins are disordered. In our test at 300 K, MnF₂, MnO and MnTe, and NiO and Fe₂O₃ with a U, came out at 0.7 to 1.4 times their measured conductivities, but Cr₂O₃ at 3.4 times.", "The strongest bonds set the cubic forces' share, which says little of a loosely held atom.", "The carriers' medians are weighted by the heat that each mode carries, and that of the free path needn't be the product of the other two. These medians follow whichever modes still carry the heat, so more scattering can raise them.", "Branches are counted from the lowest at each wavevector.", "The phonons' mesh has 315 wavevectors, and a listed mode's share of the heat is that of all its equivalent wavevectors together. The modes nearest Γ also stand for the longer waves that the mesh misses, so their shares, and those of the lowest frequencies, depend on the mesh.", "Tunnelling between branches is in the conductivity, and is left out of the shares of the heat and of the medians.", "The grains' walls are taken to scatter every phonon. The values by axis within one grain have the bulk crystal's tunnelling.", "An element's sites are numbered in the order in which the structure lists them.", "The heat capacity and the diffusivity too are the vibrations' alone.", "Wavevectors q are in the reciprocal axes of the conventional cell.", "The values leave out spin–orbit coupling.", "The remaining notes are on the crystal's structure and ground state.", "In our tests on oxides, the gap in r²SCAN with a U missed measured ones by 0.5 eV on average, and was about as often too wide as too narrow.", "r²SCAN+U can choose the wrong magnetic order, or give one to a crystal that really has none."], "values": {"conductivity_W_per_m_K": 3.3, "conductivity_by_axis_W_per_m_K": {"a": 3.4, "b": 3.6, "c": 3.1}, "principal_conductivities_W_per_m_K": [2.8, 3.4, 3.6], "isotopically_pure_conductivity_W_per_m_K": 3.3, "conductivity_in_100_nm_grains_W_per_m_K": 2.9, "conductivity_by_axis_within_one_100_nm_grain_W_per_m_K": {"a": 3.1, "b": 3.1, "c": 2.8}, "frequency_below_which_heat_is_carried_in_100_nm_grains_cm-1": {"50%": 116, "90%": 348}, "percent_of_heat_by_the_lowest_three_branches_in_100_nm_grains": 38, "lattice_thermal_diffusivity_mm2_per_s": 1.2, "isochoric_heat_capacity_MJ_per_m3_K": 2.67, "heat_carriers": {"median_free_path_nm": 4.0, "median_speed_km_per_s": 2.5, "median_lifetime_ps": 2.2, "percent_of_heat_capacity_that_carries_half_the_heat": 4.2}, "frequency_below_which_heat_is_carried_cm-1": {"50%": 93, "90%": 336}, "percent_of_heat_by_frequency_cm-1": {"0 to 50": 23, "50 to 100": 29, "100 to 150": 13, "150 to 200": 11, "200 to 250": 4, "250 to 300": 5, "300 to 350": 7, "350 to 400": 4, "over 400": 5}, "percent_of_heat_by_branch": {"1": 14, "2": 22, "3": 7, "4": 5, "5": 2, "6": 1, "7 to 60": 48}, "modes_that_carry_the_most_heat": [{"branch": 3, "at": "q = (0, 1/9, 0)", "equivalent_wavevectors": 2, "frequency_cm-1": 44, "speed_km_per_s": 6.4, "lifetime_ps": 14, "percent_of_heat": 3.3}, {"branch": 2, "at": "q = (0, 1/9, 0)", "equivalent_wavevectors": 2, "frequency_cm-1": 25, "speed_km_per_s": 3.7, "lifetime_ps": 32, "percent_of_heat": 2.5}, {"branch": 2, "at": "q = (1/7, 0, −1/5)", "equivalent_wavevectors": 2, "frequency_cm-1": 33, "speed_km_per_s": 3.6, "lifetime_ps": 21, "percent_of_heat": 2.3}, {"branch": 2, "at": "q = (0, 0, 1/5)", "equivalent_wavevectors": 2, "frequency_cm-1": 32, "speed_km_per_s": 3.6, "lifetime_ps": 20, "percent_of_heat": 2.1}, {"branch": 1, "at": "q = (1/7, 1/9, −1/5)", "equivalent_wavevectors": 4, "frequency_cm-1": 38, "speed_km_per_s": 3.2, "lifetime_ps": 15, "percent_of_heat": 2.0}, {"branch": 2, "at": "q = (1/7, 1/9, 0)", "equivalent_wavevectors": 4, "frequency_cm-1": 44, "speed_km_per_s": 3.3, "lifetime_ps": 11, "percent_of_heat": 1.6}, {"branch": 4, "at": "q = (1/7, 0, 0)", "equivalent_wavevectors": 2, "frequency_cm-1": 70, "speed_km_per_s": 5.7, "lifetime_ps": 5.3, "percent_of_heat": 1.4}, {"branch": 2, "at": "q = (1/7, 1/9, −1/5)", "equivalent_wavevectors": 4, "frequency_cm-1": 40, "speed_km_per_s": 3.3, "lifetime_ps": 9.5, "percent_of_heat": 1.3}], "heat_capacity_weighted_anharmonic_linewidth_percent_of_frequency": 3.3, "cubic_forces_at_classical_thermal_displacements_percent_of_harmonic": 14, "four_phonon_percent_of_heat_carrying_phonons_scattering": 15, "tunnelling_percent_of_conductivity": 21}, "structure": {"cell": {"a": 5.634, "b": 5.613, "c": 9.724, "beta": 125.41}, "sites": [["Sr", "4e", 0.2473, 0.0087, 0.7497], ["Fe", "2a", 0, 0, 0], ["Ta", "2d", 0.5, 0, 0.5], ["O", "4e", 0.2141, 0.2343, 0.4748], ["O", "4e", 0.2408, 0.7386, 0.4746], ["O", "4e", 0.3012, 0.0034, 0.2525]], "relaxed_in": "r²SCAN+U (U = 2.5 eV on Fe)", "starting_structure": "a calculated one from the Materials Project"}, "ground_state": {"method": "r²SCAN+U", "program": "dft", "energy_above_hull_meV_per_atom": 0, "magnetic_order": "antiferromagnetic"}, "notes_on_the_results": {"notes": ["The direction of the lowest principal value lies 7° from the normal to a and b.", "The conductivity would be 16% higher without four-phonon scattering, and 1% lower in the relaxation-time approximation.", "Our own correction for the longest sound waves, which phono3py's mesh samples poorly, gives 8% of the conductivity.", "Tunnelling isn't calculated again for the mean values without four-phonon scattering, with one isotope of each element and in grains, but is held at 0.68 W/(m K).", "By the fitted force constants, the lowest optical mode at Γ is 48 cm⁻¹, with 61% of its kinetic energy on O (30% on O1 and 30% on O2) and 39% on Sr; and the lowest mode of the waves that double the cell, at q = (0, 0, 1/2), is 44 cm⁻¹, with 47% of its kinetic energy on O (24% on O2 and 23% on O1) and 40% on Sr.", "A separate calculation of its harmonic spectrum, by frozen waves, found no imaginary mode at its own wavevectors."]}, "run_times": {"this_property": ["Drawing of randomly displaced supercells: 3 s on 4 vCPUs (AMD EPYC).", "r²SCAN+U single point, 40 runs (spin-polarised): from 35 s (120 atoms, 4 k-points) to 4.0 min (200 atoms, 2 k-points) on 16 vCPUs, summing to 53 min.", "PBEsol+U single point (40 atoms, 16 k-points, spin-polarised): 35 s on 4 vCPUs (AMD EPYC).", "PBEsol+U single point (40 atoms, 80 k-points, spin-polarised): 20 s on 16 vCPUs (AMD EPYC).", "PBEsol+U relaxation (40 atoms, 16 k-points, spin-polarised, 7 steps): 27 s on 16 vCPUs (AMD EPYC).", "PBEsol+U single point with band energies, 2 runs (40 atoms, 80 k-points, spin-polarised): 47 s (bands at 30 k-points) and 67 s (bands at 73 k-points) on 16 vCPUs (AMD EPYC).", "PBEsol+U DFPT permittivity and Born charges with their ground state (40 atoms, 32 k-points, 128-point k-mesh for the field's response in a reduced basis, spin-polarised): 15 min on 16 vCPUs (AMD EPYC).", "phono3py and FourPhonon, phonon Boltzmann transport with three-phonon scattering and randomly sampled four-phonon processes, after a fit of force constants to given forces (20 atoms, 315 three-phonon q-points): 6.0 min on 16 vCPUs (AMD EPYC).", "Together these used 20 vCPU-hours."]}}